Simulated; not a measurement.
{"formula": "C2H4K2N8O2", "space_group": "P2_1/c", "property": "band gap under pressure", "method": {"name": "r²SCAN+rVV10, from cells of slightly less and more volume with the shape and atoms relaxed, at 0 K", "program": "dft", "known_error": "In our tests of r²SCAN on nine mostly stiff crystals without moments, the gap's dE/d ln V was on average 1.0 eV from the measured one and its dE/dP 7 meV per GPa, though a soft crystal's error per GPa can be many times that."}, "notes": ["The remaining notes are on the crystal's structure and ground state.", "The gap in r²SCAN+rVV10 is typically 20 to 30% too narrow, by our tests."], "caution": "Some of these results are doubtful; see the notes after them.", "structure": {"cell": {"a": 3.773, "b": 11.276, "c": 9.631, "beta": 92.49}, "sites": [["K", "4e", 0.2409, 0.0961, 0.1674], ["C", "4e", 0.0831, 0.5574, 0.9948], ["O", "4e", 0.2755, 0.0802, 0.8749], ["N", "4e", 0.1129, 0.6171, 0.8758], ["N", "4e", 0.2267, 0.6176, 0.1031], ["N", "4e", 0.2798, 0.7175, 0.9124], ["N", "4e", 0.3458, 0.7174, 0.0474], ["H", "4e", 0.1391, 0.0989, 0.7881], ["H", "4e", 0.4229, 0.1515, 0.8904]], "relaxed_in": "r²SCAN+rVV10", "starting_structure": "a calculated one from the Materials Cloud three-dimensional crystals database, as copied in the data set Massive Atomic Diversity"}, "values": {"gap_slope_with_pressure_meV_per_GPa": -34.1, "gap_slope_with_log_volume_eV": 0.91, "least_direct_gap_slope_with_log_volume_eV": 0.08, "hydrostatic_bulk_modulus_GPa": 26.7}, "ground_state": {"method": "r²SCAN+rVV10", "program": "dft", "energy_above_hull_meV_per_atom": 174, "band_gap_eV": 4.53, "magnetic_order": "none"}, "notes_on_the_results": {"notes": ["With 2% less and more volume (steps of 0.02 in ln V), and the shape and atoms relaxed, the pressure changes by +0.56 and −0.50 GPa, which is a bulk modulus of 26.7 GPa. Each 1% of volume changes a by 0.72%, b by 0.00% and c by 0.30%, and the angles too.", "The r²SCAN+rVV10 gap changes by −18 meV when squeezed and by +18 meV when stretched, so dE/d ln V is 0.91 eV and dE/dP is −34.1 meV per GPa.", "The least direct gap changes by 0 meV when squeezed and by +4 meV when stretched, so its dE/d ln V is 0.08 eV and its dE/dP is −3.0 meV per GPa. The two sides differ, so that slope is rough.", "A slope of under 1 eV in the volume is within the method's error, so even its sign is unsure."]}, "run_times": {"this_property": ["r²SCAN+rVV10 relaxation in a fixed cell, 4 runs (36 atoms, 96 k-points): from 4 s (3 steps) to 6 s (9 steps) on one H100 GPU, summing to 20 s.", "r²SCAN+rVV10 relaxation in a fixed cell, 5 runs (36 atoms, 96 k-points): from 23 s (4 steps) to 58 s (10 steps) on 16 vCPUs, summing to 2.7 min.", "r²SCAN+rVV10 single point with band energies, 3 runs (36 atoms, bands at 36 k-points): from 9 s (24 k-points) to 14 s (20 k-points) on 16 vCPUs (AMD EPYC), summing to 35 s.", "Together these used 52 vCPU-minutes and 20 s of an H100."]}}